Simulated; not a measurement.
{"material": "amorphous SnO₂", "defect": "Cu in place of Sn", "method": "These results are calculated by density functional theory, in the hybrid HSE06 unless a key names another functional. The film is modelled by 6 periodic cells, with no surface, which were chosen from 8 for a low energy and a wide gap. First the learned potential PET-MAD-S 1.6 quenched them from the melt at about 60 K/ps, with springs to keep hot anions from pairing. r²SCAN then aged each by keeping whichever of over 100 local disturbances lowered it, and r²SCAN+rVV10 relaxed it to zero stress. Plain r²SCAN then relaxed its atoms once more. Each site is a random Sn atom of a cell. The film only relaxes about the defect, and isn't melted or annealed with it, so an impurity that was there during growth may be bonded otherwise. Our plane-wave PAW DFT code relaxed each charge at fixed volume and spin, first in r²SCAN (500 eV) from distorted starts and from the neighbouring charges' structures, and then in HSE06 (450 eV) from the best of those, at the k-point (¼, ¼, ¼), with Γ too for the band edges. Spin–orbit coupling and zero-point motion are left out. Charged cells have Kumagai and Oba's correction, and vertical levels that of Gake et al., both in our own code, with the film's dielectric constants from perturbation theory in r²SCAN, at Γ in one to three of its cells.", "known_error": "In our tests, mostly on vacancies, H and main-group guests in oxides and nitrides, a site's thermodynamic level in HSE06 moved by 0.05 eV in VASP at the same structures (root mean square), by 0.2 in a cell four times as large, and by 0.2 with 60% more starts, which moved a mean of six sites by 0.1. Most hardly moved, and a few by 1 eV or more. Those starts moved HSE06's vertical levels by 0.4 eV, and formation energies in both HSE06 and r²SCAN by 0.2, apart from two sites in Si₃N₄. Where we compared them, HSE06's gaps of such cells lay from about 1.5 eV under measured ones (SiO₂ and AlN) to about 1 over (Nb₂O₅), so whether a level near an edge is in a real film's gap isn't settled.", "check_against_measurements": "In HSE06, eleven vertical levels in amorphous oxides were 0.9 eV from measured absorption, photoemission and detrapping energies (root mean square), which misses our bar of 0.6, though an absorption also has the attraction that these leave out. The error in a change was 1.2 eV, against 2.1 for predicting none. HSE06's thermodynamic levels in two silicate glasses failed against redox potentials in melts: under 80% of pairs were in order, and changes were worse than predicting none. A melt compensates each charge and these cells don't, and the errors follow the defect's charge, by about 1 eV for each unit.", "definitions": "A level is the Fermi level at which two relaxed charges are equal in energy, whatever barrier lies between them. A vertical level keeps the atoms of its first charge, and has no attraction between electron and hole. Each method's edges are its own highest filled and lowest empty levels of the same cell with nothing added. They can be tail states, and they and the film's own traps can lie on the miscoordinated atoms that a fast quench leaves. U is the level at which a charge gains an electron less that at which it loses one. It is given only at sites where every carrier is on or beside the defect, and the spin on the Cu changes in both steps with no bond between anions made or broken, so its mean needn't be the difference of the mean levels. A carrier counts as spread if under about half of it lies in a sphere of 15 atoms' volume. So small a cell can't hold a shallow, hydrogen-like state. A state with no unpaired electron is spin-restricted. Each method has its own state of each charge, which is the lowest that it found, except that one with a spread carrier has to be 0.7 eV lower to count, and one with a carrier trapped elsewhere 0.5 eV. Charges that weren't tried can be lower, as the film itself can trap further carriers. A bond is any contact within 0.45 Å of the covalent radii's sum that no third atom bridges at over 80°. Formation energies have the Fermi level at the method's own valence edge, and exchange atoms with fcc Cu and grey Sn. They leave out what the glass itself gained, where undoing the defect shows a gain. If the Cu held all the change, its formal valence would be the charge plus 4. An atom's spin or share is that in its Voronoi cell.", "charges_tried": ["0", "−1", "−2", "−3"], "site": "6 of 6", "place_angstrom": [10.31, 5.11, 3.42], "bonds_of_the_Sn_that_was_there_in_r2scan": "O at 1.95, O at 1.97, O at 1.98, O at 2.04, O at 2.06 Å", "the_host_cells_atoms_by_number_of_bonds_in_r2scan": {"O": {"2": 8, "3": 61, "4": 1}, "Sn": {"5": 7, "6": 28}}, "structure_before_relaxing_made_from_the_r2scan_host": {"lattice_angstrom": [[11.036, -0.02, -0.331], [-0.02, 10.767, -0.171], [-0.331, -0.171, 11.378]], "positions_angstrom": {"O1": [4.85, 9.28, 6.89], "O2": [3.89, 9.91, 4.09], "O3": [2.71, 6.24, 3.47], "O4": [9.47, 9.41, 8.02], "O5": [6.16, 4.84, 8.57], "O6": [8.44, 7.43, 4.58], "O7": [1.76, 2.31, 2.91], "O8": [10.11, 1.2, 3.82], "O9": [5.57, 9.32, 1.49], "O10": [2.18, 9.19, 8.8], "O11": [1.41, 1.11, 9.73], "O12": [7.77, 2.54, 9.96], "O13": [6.33, 2.31, 7.04], "O14": [0.44, 9.58, 10.88], "O15": [3.7, 8.34, 10.75], "O16": [6.9, 0.8, 0.77], "O17": [3.95, 3.95, 4.07], "O18": [7.13, 0.04, 8.0], "O19": [1.82, 6.3, 9.83], "O20": [2.27, 10.71, 1.93], "O21": [5.94, 9.47, 9.78], "O22": [2.13, 7.87, 5.91], "O23": [10.85, 1.7, 0.72], "O24": [-0.2, 7.07, 3.4], "O25": [8.54, 2.58, 1.86], "O26": [10.04, 9.32, 5.06], "O27": [0.37, 2.41, 6.87], "O28": [5.15, 2.22, 10.38], "O29": [0.41, 4.64, 2.21], "O30": [4.96, 6.5, 1.28], "O31": [3.71, 0.07, 11.08], "O32": [8.27, 8.08, 1.56], "O33": [3.18, 2.52, 0.39], "O34": [0.71, 10.38, 7.2], "O35": [2.19, 5.55, 7.22], "O36": [7.56, 7.76, 10.46], "O37": [3.95, 7.14, 8.32], "O38": [6.51, 0.27, 5.11], "O39": [2.63, 3.28, 8.81], "O40": [7.45, 5.03, 0.3], "O41": [5.82, 8.35, 4.37], "O42": [4.09, 4.14, 6.58], "O43": [0.75, 4.85, 5.16], "O44": [4.21, 1.64, 5.51], "O45": [4.13, 0.46, 8.41], "O46": [6.8, 5.04, 5.98], "O47": [0.28, 3.77, 10.74], "O48": [0.1, 4.55, 8.33], "O49": [8.9, 5.67, 9.53], "O50": [8.75, 3.62, 7.44], "O51": [8.96, 1.18, 6.1], "O52": [8.42, 10.25, 10.65], "O53": [2.62, 5.11, 1.09], "O54": [7.68, 7.57, 7.45], "O55": [9.31, 3.83, 4.5], "O56": [1.39, 0.34, 4.61], "O57": [9.99, 1.33, 8.86], "O58": [6.19, 5.39, 3.31], "O59": [2.34, 7.82, 1.09], "O60": [9.43, 5.92, 6.42], "O61": [4.3, 4.95, 10.26], "O62": [8.78, 5.51, 2.22], "O63": [4.53, 6.48, 5.41], "O64": [-0.05, 7.38, 8.27], "O65": [10.6, 9.62, 1.99], "O66": [6.87, 2.84, 3.99], "O67": [7.91, 10.31, 2.98], "O68": [4.86, 1.07, 2.82], "O69": [10.82, 6.63, 0.1], "O70": [5.52, 3.57, 1.5], "Sn71": [4.28, 5.11, 2.45], "Sn72": [-0.12, 5.76, 9.91], "Sn73": [5.42, 0.49, 6.83], "Sn74": [8.78, 6.56, 0.27], "Sn75": [3.81, 5.01, 8.33], "Sn76": [3.31, 1.68, 9.77], "Sn77": [8.8, 1.57, 0.14], "Sn78": [7.35, 4.09, 2.28], "Sn79": [3.29, 6.45, 11.25], "Sn80": [0.55, 2.72, 8.95], "Sn81": [5.83, 10.04, 3.29], "Sn82": [1.43, 3.25, 1.09], "Sn83": [8.2, 1.77, 7.95], "Sn84": [-0.12, 0.58, 5.96], "Sn85": [6.14, 3.91, 10.3], "Sn86": [9.55, 7.96, 6.49], "Sn87": [3.93, 8.38, 5.34], "Sn88": [5.52, 3.35, 5.45], "Sn89": [7.88, 5.45, 7.72], "Sn90": [11.24, 10.25, 8.74], "Sn91": [9.36, 8.68, 3.19], "Sn92": [6.6, 6.61, 4.8], "Sn93": [8.15, 1.3, 4.24], "Sn94": [7.17, 9.48, 0.36], "Sn95": [10.37, 4.1, 6.19], "Sn96": [4.18, 9.2, 8.94], "Sn97": [2.78, 5.3, 5.3], "Sn98": [0.42, 0.61, 2.7], "Sn99": [1.91, 7.44, 7.88], "Sn100": [3.13, 1.02, 3.88], "Sn101": [5.05, 1.63, 0.93], "Sn102": [2.59, 9.67, 0.28], "Sn103": [7.71, 9.14, 8.89], "Sn104": [1.22, 6.54, 2.03], "Cu105": [10.31, 5.11, 3.42]}}, "gap_in_hse06_ev": 2.37, "gap_in_r2scan_ev": 1.29, "levels": [{"charges": "0/−1", "above_valence_edge_in_hse06_ev": 0.83, "below_conduction_edge_in_hse06_ev": 1.55, "above_valence_edge_in_r2scan_ev": 0.42, "notes_on_hse06": ["Here the spin changes on the atoms beside the Cu, and hardly on the Cu itself."]}, {"charges": "−1/−2", "above_valence_edge_in_hse06_ev": 1.87, "below_conduction_edge_in_hse06_ev": 0.51, "above_valence_edge_in_r2scan_ev": 1.54}, {"charges": "−2/−3", "above_valence_edge_in_hse06_ev": 4.12, "below_conduction_edge_in_hse06_ev": -1.74, "above_valence_edge_in_r2scan_ev": 2.85, "notes_on_hse06": ["Here it lies above the conduction edge, so charge −3 is at best metastable."]}], "vertical_levels": [{"from_charge": "0", "to_charge": "−1", "above_valence_edge_in_hse06_ev": 2.17, "below_conduction_edge_in_hse06_ev": 0.2}, {"from_charge": "−1", "to_charge": "−2", "above_valence_edge_in_hse06_ev": 3.16, "below_conduction_edge_in_hse06_ev": -0.79, "notes_on_hse06": ["Here it lies within the conduction band."]}, {"from_charge": "−2", "to_charge": "−1", "above_valence_edge_in_hse06_ev": 0.55, "below_conduction_edge_in_hse06_ev": 1.82}, {"from_charge": "−3", "to_charge": "−2", "above_valence_edge_in_hse06_ev": 3.12, "below_conduction_edge_in_hse06_ev": -0.75, "notes_on_hse06": ["Here it lies within the conduction band."]}], "u_by_charge_in_hse06_ev": {"−2": 2.25}, "states_in_hse06": [{"charge": "0", "unpaired_electrons": 1, "carriers": "on or beside the defect", "lowest_of_the_charges_tried_at_fermi_levels": "below 0.83 eV", "formation_energy_in_r2scan_ev": 4.25, "bonds_of_the_added_Cu": "O at 1.78, O at 1.80, O at 1.85, O at 1.88, O at 2.29 Å", "atoms_with_most_spin": [{"atom": "O29", "spin": 0.68, "from_the_added_atom_angstrom": 2.3, "bonds": "Sn at 2.06, Sn at 2.07, Cu at 2.29 Å"}, {"atom": "O53", "spin": 0.21, "from_the_added_atom_angstrom": 4.3, "bonds": "Sn at 2.19, Sn at 2.21, Sn at 2.24, Sn at 2.27 Å"}], "other_minima": [{"uncorrected_energy_over_this_in_hse06_ev": -0.09, "unpaired_electrons": 1, "carriers": "some trapped elsewhere in the film"}, {"uncorrected_energy_over_this_in_hse06_ev": 0.16, "unpaired_electrons": 1}, {"uncorrected_energy_over_this_in_hse06_ev": 0.26, "unpaired_electrons": 3}, {"uncorrected_energy_over_this_in_hse06_ev": 0.4, "unpaired_electrons": 3}], "unpaired_electrons_tried_in_either_method": [1, 3], "starts": {"HSE06": 6, "r²SCAN": 21}, "largest_force_ev_per_angstrom": 0.041, "relaxed_positions_of_atoms_that_moved_over_0.15_angstrom": {"O27": [0.33, 2.49, 6.75], "O43": [0.6, 5.12, 5.14], "O55": [9.36, 4.06, 4.27], "O62": [9.03, 5.49, 2.24], "Sn78": [7.57, 4.1, 2.45], "Sn95": [10.3, 4.17, 6.07], "Cu105": [10.27, 5.42, 3.56]}}, {"charge": "−1", "unpaired_electrons": 0, "carriers": "on or beside the defect", "lowest_of_the_charges_tried_at_fermi_levels": "above 0.83 eV and below 1.87 eV", "formation_energy_in_r2scan_ev": 4.67, "correction_included_in_hse06_ev": 0.22, "bonds_of_the_added_Cu": "O at 1.76, O at 1.78, O at 1.82, O at 1.90 Å", "other_minima": [{"uncorrected_energy_over_this_in_hse06_ev": 0.21, "unpaired_electrons": 2}], "unpaired_electrons_tried_in_either_method": [0, 2], "starts": {"HSE06": 3, "r²SCAN": 17}, "largest_force_ev_per_angstrom": 0.041, "relaxed_positions_of_atoms_that_moved_over_0.15_angstrom": {"O6": [8.37, 7.56, 4.68], "O19": [1.9, 6.17, 9.76], "O21": [5.95, 9.3, 9.79], "O22": [2.1, 8.07, 5.85], "O24": [-0.19, 7.24, 3.44], "O25": [8.38, 2.33, 2.02], "O29": [0.61, 4.74, 2.23], "O35": [2.06, 5.63, 7.05], "O43": [0.75, 4.6, 4.96], "O53": [2.79, 5.02, 1.09], "O55": [9.26, 4.09, 4.4], "O58": [6.33, 5.45, 3.27], "O62": [9.15, 5.14, 2.11], "O65": [10.42, 9.81, 1.95], "Sn75": [3.54, 5.05, 8.36], "Sn78": [7.51, 4.05, 2.45], "Sn99": [1.87, 7.54, 7.74], "Sn104": [1.16, 6.66, 2.19], "Cu105": [10.48, 4.62, 3.24]}}, {"charge": "−2", "unpaired_electrons": 1, "carriers": "on or beside the defect", "lowest_of_the_charges_tried_at_fermi_levels": "above 1.87 eV", "formation_energy_in_r2scan_ev": 6.21, "correction_included_in_hse06_ev": 0.66, "bonds_of_the_added_Cu": "O at 1.83, O at 1.88, O at 1.97, O at 2.09 Å", "atoms_with_most_spin": [{"atom": "Cu105", "spin": 0.74}], "other_minima": [{"uncorrected_energy_over_this_in_hse06_ev": 0.13, "unpaired_electrons": 1}], "unpaired_electrons_tried_in_either_method": [1], "starts": {"HSE06": 2, "r²SCAN": 14}, "largest_force_ev_per_angstrom": 0.016, "relaxed_positions_of_atoms_that_moved_over_0.15_angstrom": {"O6": [8.36, 7.61, 4.68], "O21": [5.96, 9.31, 9.8], "O22": [2.13, 8.02, 5.92], "O24": [-0.21, 7.28, 3.4], "O25": [8.44, 2.48, 1.96], "O36": [7.7, 7.76, 10.56], "O43": [0.78, 4.63, 5.03], "O55": [9.24, 3.62, 4.49], "O62": [8.94, 5.36, 2.23], "O65": [10.43, 9.8, 1.89], "Sn74": [8.82, 6.53, 0.45], "Sn93": [8.26, 1.52, 4.2], "Sn104": [1.08, 6.57, 2.17], "Cu105": [10.36, 4.42, 3.21]}}, {"charge": "−3", "unpaired_electrons": 0, "carriers": "on or beside the defect", "formation_energy_in_r2scan_ev": 9.06, "correction_included_in_hse06_ev": 1.33, "bonds_of_the_added_Cu": "O at 1.86, O at 1.88, O at 2.31, O at 2.42 Å", "other_minima": [{"uncorrected_energy_over_this_in_hse06_ev": -0.5, "unpaired_electrons": 2, "carriers": "some away from the defect"}, {"uncorrected_energy_over_this_in_hse06_ev": 0.6, "unpaired_electrons": 0}], "unpaired_electrons_tried_in_either_method": [0, 2], "starts": {"HSE06": 3, "r²SCAN": 16}, "largest_force_ev_per_angstrom": 0.017, "relaxed_positions_of_atoms_that_moved_over_0.15_angstrom": {"O6": [8.35, 7.65, 4.67], "O24": [-0.19, 7.36, 3.4], "O43": [0.88, 4.68, 5.11], "O55": [9.18, 3.47, 4.56], "O59": [2.18, 7.7, 1.11], "O65": [10.4, 9.84, 1.86], "O67": [7.93, 10.48, 3.08], "Sn74": [8.79, 6.58, 0.48], "Sn79": [3.16, 6.39, 11.3], "Sn93": [8.26, 1.52, 4.28], "Sn95": [10.41, 4.15, 5.98], "Sn104": [1.03, 6.47, 2.21], "Cu105": [10.27, 4.01, 3.12]}}]}